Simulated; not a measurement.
{"material": "amorphous ZrO₂ on Ge₇Sn", "family": "amorphous insulators on silicon, germanium and other cubic channels", "design": {"channel": "Ge7Sn", "host": "Zr", "guest": null, "share": 0.1, "nitrogen": 0}, "what": "one periodic stack of amorphous ZrO₂ and Ge₇Sn(001), with two interfaces", "formula": "Sn12Zr43Ge76O102", "method": "A stack is periodic, with two abrupt interfaces on Ge₇Sn(001), and has no native oxide, interlayer, hydrogen or fixed charge. The insulator has just enough extra anions to take the electrons of the faces' cut bonds. The channel is an unstrained, ordered cell of eight atoms, and not a random alloy. The insulator was melted and quenched between the faces by the learned potential PET-MAD, with every mass set to 25 u, under restraints that keep the channel whole, its back bonds free of anions, the anions apart and the film unpolarised. Then r²SCAN relaxed it for up to about eight steps at one k-point, with the channel's inner planes held, and lined up the two sides by the potentials at their atoms. The insulator's edges are medians over 6 cells of the glass alone, which PET-MAD quenched and r²SCAN relaxed. They are from PBE0 with 1/ε∞ of exact exchange, in one snapshot of PET-MAD's zero-point and 300 K vibrations. The channel's edges are HSE06's at r²SCAN's lattice, with the valence edge raised as spin–orbit coupling raises r²SCAN's. The code is our DFT code, but for the channel's lattice and spin–orbit shift and the glass's ε∞, which are VASP's.", "check_against_measurements": {"summary": "This method failed its check, against internal photoemission from one group on 12 channels and photoemission from seven groups on silicon. Between channels, a change in the insulator's conduction edge over the channel's valence edge was 0.68 eV off (root mean square), where 0.5 was allowed and predicting no change gives 0.70. A change of insulator was 0.69 eV off for electrons, against 0.64, and 0.87 for holes, against 0.92. Without silica, both were about twice as far off as predicting no change. Against internal photoemission, the conduction edges of insulators other than silica lay 0.5 eV too low on silicon, on average, and 0.5 eV too high on germanium. Barriers for holes were 0.7 eV too high on average, and Al₂O₃'s and HfO₂'s on silicon 0.9 to 2.3 eV too high. Nine of the alloy channels weren't compared, SiGe among them. The channel's gap, which the barrier for electrons subtracts, is unchecked, as are the density, the permittivity and the bonds.", "properties": {}}, "caveats": ["The potential feels no long-range field, and it sets where the ions near the interface end up, and so the interface's dipole. Melting eight pairs again in r²SCAN moved their mean barriers by up to 0.7 eV, and the standard errors leave that out.", "A stack has a gap if r²SCAN gives it over 0.3 eV at its one k-point. The others are averaged in, and the mean is unsound if they are the majority.", "By our own rule, a cell is partly crystallised if its cations' strongest Bragg peak is over half a perfect crystal's. Glassy ones have 0.15 to 0.4 of it, and some lie between.", "The hybrid's gaps of these glasses can miss those of real films by about 2 eV either way. Silica's is 9.9 eV against a measured 8.9 (Afanas'ev and Stesmans, 2000)."], "caution": "Some of these results are doubtful; see the notes after them.", "this_stack": {"electron_barrier_ev": 2.111, "hole_barrier_ev": 3.318, "r2scan_gap_at_one_k_point_ev": 0.522}, "mean_of_all_stacks": {"electron_barrier_ev": 2.315, "hole_barrier_ev": 3.113, "percent_with_a_gap": 90.0}, "partly_crystallised": false, "strongest_bragg_peak_of_the_cations": 0.229, "mean_atom_of_the_channel_faces": {"bonds_to_insulator_anions": 2.062, "bonds_to_insulator_cations": 0.0, "bonds_along_the_face": 0.0, "share_with_under_four_bonds": 0.0}, "largest_force_left_ev_angstrom": 0.155, "quench_ps": 13.8, "structure_from_learned_potential": {"lattice_angstrom": [[11.592, 0.0, 0.0], [0.0, 11.592, 0.0], [0.0, 0.0, 31.456]], "sites_fractional": [["Ge", 0.9966, 0.9748, 0.4699], ["Ge", 0.2721, 0.2796, 0.4716], ["Ge", 0.0396, 0.5062, 0.4579], ["Ge", 0.222, 0.7201, 0.4677], ["Ge", 0.5506, 0.0132, 0.4698], ["Ge", 0.7514, 0.2352, 0.4737], ["Ge", 0.4899, 0.492, 0.4694], ["Ge", 0.7187, 0.7203, 0.4626], ["Ge", 0.151, 0.3772, 0.4133], ["Sn", 0.3769, 0.1162, 0.4268], ["Ge", 0.1184, 0.8618, 0.4197], ["Sn", 0.3762, 0.628, 0.4168], ["Ge", 0.6229, 0.3644, 0.4237], ["Sn", 0.897, 0.1329, 0.4211], ["Ge", 0.6325, 0.875, 0.4156], ["Sn", 0.8792, 0.6189, 0.4178], ["Ge", 0.0141, 0.2604, 0.3697], ["Ge", 0.2454, 0.9911, 0.3741], ["Ge", 0.0004, 0.7514, 0.3687], ["Ge", 0.2554, 0.5026, 0.3661], ["Ge", 0.5, 0.2473, 0.3732], ["Ge", 0.7577, 0.0032, 0.3713], ["Ge", 0.5067, 0.7582, 0.3691], ["Ge", 0.7424, 0.4897, 0.3723], ["Ge", 0.125, 0.125, 0.324], ["Ge", 0.375, 0.375, 0.324], ["Ge", 0.125, 0.625, 0.324], ["Ge", 0.375, 0.875, 0.324], ["Ge", 0.625, 0.125, 0.324], ["Ge", 0.875, 0.375, 0.324], ["Ge", 0.625, 0.625, 0.324], ["Ge", 0.875, 0.875, 0.324], ["Ge", 0.0041, 0.9959, 0.2794], ["Ge", 0.2459, 0.2541, 0.2794], ["Ge", 0.0041, 0.4959, 0.2794], ["Ge", 0.2459, 0.7541, 0.2794], ["Ge", 0.5041, 0.9959, 0.2794], ["Ge", 0.7459, 0.2541, 0.2794], ["Ge", 0.5041, 0.4959, 0.2794], ["Ge", 0.7459, 0.7541, 0.2794], ["Ge", 0.125, 0.375, 0.2318], ["Sn", 0.375, 0.125, 0.2318], ["Ge", 0.125, 0.875, 0.2318], ["Sn", 0.375, 0.625, 0.2318], ["Ge", 0.625, 0.375, 0.2318], ["Sn", 0.875, 0.125, 0.2318], ["Ge", 0.625, 0.875, 0.2318], ["Sn", 0.875, 0.625, 0.2318], ["Ge", 0.0041, 0.2541, 0.1843], ["Ge", 0.2459, 0.9959, 0.1843], ["Ge", 0.0041, 0.7541, 0.1843], ["Ge", 0.2459, 0.4959, 0.1843], ["Ge", 0.5041, 0.2541, 0.1843], ["Ge", 0.7459, 0.9959, 0.1843], ["Ge", 0.5041, 0.7541, 0.1843], ["Ge", 0.7459, 0.4959, 0.1843], ["Ge", 0.125, 0.125, 0.1397], ["Ge", 0.375, 0.375, 0.1397], ["Ge", 0.125, 0.625, 0.1397], ["Ge", 0.375, 0.875, 0.1397], ["Ge", 0.625, 0.125, 0.1397], ["Ge", 0.875, 0.375, 0.1397], ["Ge", 0.625, 0.625, 0.1397], ["Ge", 0.875, 0.875, 0.1397], ["Ge", 0.9938, 0.0053, 0.0948], ["Ge", 0.2499, 0.2513, 0.0968], ["Ge", 0.9957, 0.5031, 0.09], ["Ge", 0.2447, 0.7561, 0.0923], ["Ge", 0.5071, 0.995, 0.0952], ["Ge", 0.7426, 0.2545, 0.0962], ["Ge", 0.4953, 0.5078, 0.0949], ["Ge", 0.7576, 0.7408, 0.0934], ["Ge", 0.1357, 0.3769, 0.0504], ["Sn", 0.3659, 0.1124, 0.0487], ["Ge", 0.1035, 0.8716, 0.0497], ["Sn", 0.3884, 0.646, 0.0409], ["Ge", 0.6163, 0.3755, 0.0534], ["Sn", 0.8783, 0.1479, 0.0437], ["Ge", 0.6461, 0.8837, 0.0525], ["Sn", 0.846, 0.6023, 0.0291], ["Ge", 0.0384, 0.2508, 0.9984], ["Ge", 0.2055, 0.0104, 0.0049], ["Ge", 0.9734, 0.7735, 0.9963], ["Ge", 0.2738, 0.4803, 0.0039], ["Ge", 0.482, 0.2674, 0.007], ["Ge", 0.7755, 0.9852, 0.0017], ["Ge", 0.568, 0.7484, 0.0013], ["Ge", 0.7399, 0.409, 0.9902], ["Zr", 0.6314, 0.9208, 0.9032], ["O", 0.4606, 0.5413, 0.5257], ["O", 0.5799, 0.7872, 0.9461], ["O", 0.1223, 0.116, 0.8142], ["O", 0.9853, 0.9973, 0.643], ["Zr", 0.9716, 0.1931, 0.7913], ["O", 0.4315, 0.3212, 0.7223], ["O", 0.1889, 0.3631, 0.6388], ["O", 0.5648, 0.9139, 0.6751], ["O", 0.6747, 0.1023, 0.4876], ["O", 0.619, 0.7086, 0.7549], ["Zr", 0.684, 0.1955, 0.9208], ["Zr", 0.2383, 0.7823, 0.6492], ["O", 0.3095, 0.8037, 0.7966], ["O", 0.8248, 0.6772, 0.8048], ["O", 0.0857, 0.9845, 0.5148], ["O", 0.4632, 0.5379, 0.7336], ["O", 0.0302, 0.1462, 0.7322], ["Zr", 0.6874, 0.8532, 0.7273], ["O", 0.293, 0.7574, 0.5153], ["Zr", 0.1367, 0.5267, 0.6224], ["O", 0.9291, 0.7058, 0.646], ["O", 0.0341, 0.543, 0.8894], ["O", 0.78, 0.0145, 0.6586], ["O", 0.4984, 0.0263, 0.9091], ["O", 0.3085, 0.5011, 0.5857], ["O", 0.279, 0.9032, 0.8641], ["Zr", 0.914, 0.8512, 0.7957], ["O", 0.1992, 0.9272, 0.6172], ["O", 0.9644, 0.8347, 0.5815], ["Zr", 0.0655, 0.9676, 0.5781], ["O", 0.7241, 0.7589, 0.5175], ["O", 0.0954, 0.8789, 0.7886], ["O", 0.3507, 0.7986, 0.703], ["Zr", 0.885, 0.4135, 0.5478], ["O", 0.9729, 0.4139, 0.4936], ["O", 0.698, 0.8706, 0.5933], ["O", 0.9006, 0.0305, 0.8011], ["O", 0.7955, 0.2308, 0.8037], ["O", 0.2106, 0.5143, 0.955], ["O", 0.9783, 0.3652, 0.7545], ["Zr", 0.4703, 0.3994, 0.9203], ["O", 0.8499, 0.0211, 0.5713], ["O", 0.2067, 0.1479, 0.6673], ["O", 0.7118, 0.0583, 0.8721], ["Zr", 0.0106, 0.7036, 0.7032], ["Zr", 0.356, 0.6695, 0.564], ["O", 0.0002, 0.4848, 0.6661], ["Zr", 0.1579, 0.7086, 0.8024], ["O", 0.3232, 0.2467, 0.5851], ["O", 0.5798, 0.3028, 0.8759], ["O", 0.948, 0.2424, 0.6588], ["O", 0.826, 0.5465, 0.9202], ["Zr", 0.4269, 0.7037, 0.7566], ["O", 0.5419, 0.8273, 0.8593], ["Zr", 0.7084, 0.3875, 0.8329], ["O", 0.5567, 0.1306, 0.8057], ["O", 0.5625, 0.943, 0.5189], ["Zr", 0.8515, 0.8657, 0.6279], ["O", 0.0351, 0.6348, 0.7638], ["O", 0.4534, 0.1148, 0.6796], ["Zr", 0.4564, 0.251, 0.829], ["O", 0.469, 0.3491, 0.6336], ["Zr", 0.2358, 0.9818, 0.803], ["O", 0.0524, 0.7412, 0.9502], ["Zr", 0.646, 0.7153, 0.8208], ["O", 0.3554, 0.3227, 0.8828], ["O", 0.6459, 0.2707, 0.6965], ["Zr", 0.7145, 0.0693, 0.804], ["O", 0.2636, 0.0146, 0.7401], ["O", 0.7463, 0.7527, 0.8846], ["O", 0.4003, 0.7489, 0.624], ["O", 0.7922, 0.2788, 0.5256], ["O", 0.5314, 0.2391, 0.9538], ["Zr", 0.5901, 0.4106, 0.7317], ["O", 0.867, 0.8763, 0.9791], ["Zr", 0.3227, 0.4337, 0.7559], ["Zr", 0.6359, 0.1037, 0.6786], ["O", 0.1094, 0.8508, 0.6945], ["O", 0.6202, 0.601, 0.4765], ["O", 0.7328, 0.4484, 0.7697], ["Zr", 0.8838, 0.6364, 0.8668], ["O", 0.1786, 0.2666, 0.515], ["O", 0.2689, 0.5994, 0.7668], ["Zr", 0.1056, 0.0329, 0.6922], ["O", 0.6671, 0.4858, 0.6784], ["O", 0.8102, 0.4253, 0.6139], ["Zr", 0.422, 0.3833, 0.567], ["O", 0.4903, 0.5653, 0.907], ["Zr", 0.8928, 0.5173, 0.7698], ["O", 0.3342, 0.1125, 0.8379], ["Zr", 0.3423, 0.2643, 0.6691], ["O", 0.1108, 0.1198, 0.9863], ["Zr", 0.6499, 0.3594, 0.6311], ["O", 0.7654, 0.2628, 0.9728], ["O", 0.2791, 0.9576, 0.9609], ["O", 0.3875, 0.3825, 0.9826], ["O", 0.2995, 0.3274, 0.8052], ["Zr", 0.6381, 0.5961, 0.5457], ["O", 0.6751, 0.5564, 0.8548], ["O", 0.5272, 0.7228, 0.5644], ["Zr", 0.0511, 0.334, 0.6938], ["O", 0.0382, 0.151, 0.5846], ["Zr", 0.6584, 0.6146, 0.9226], ["O", 0.5967, 0.4219, 0.5715], ["O", 0.4758, 0.6553, 0.8167], ["O", 0.0332, 0.2947, 0.8497], ["O", 0.0501, 0.4272, 0.5774], ["Zr", 0.7375, 0.9344, 0.5314], ["O", 0.8782, 0.4703, 0.8353], ["O", 0.0068, 0.3204, 0.9499], ["O", 0.6816, 0.6301, 0.6102], ["O", 0.8822, 0.8312, 0.7337], ["O", 0.2293, 0.6437, 0.8547], ["O", 0.6856, 0.0361, 0.7367], ["O", 0.2088, 0.1498, 0.9073], ["Zr", 0.378, 0.7462, 0.8641], ["O", 0.8598, 0.9205, 0.4856], ["O", 0.0056, 0.749, 0.8436], ["O", 0.3923, 0.3554, 0.4967], ["O", 0.8567, 0.5967, 0.7152], ["Zr", 0.2014, 0.2375, 0.8553], ["O", 0.2186, 0.3568, 0.7158], ["O", 0.1952, 0.6821, 0.5966], ["O", 0.7021, 0.0313, 0.9547], ["O", 0.1334, 0.6029, 0.4866], ["Zr", 0.5838, 0.7753, 0.625], ["Zr", 0.9479, 0.3898, 0.8965], ["O", 0.5453, 0.3754, 0.7972], ["O", 0.7284, 0.8811, 0.7994], ["Zr", 0.166, 0.6448, 0.9182], ["Zr", 0.3254, 0.0248, 0.9054], ["O", 0.6354, 0.447, 0.9494], ["Zr", 0.8696, 0.1335, 0.6204], ["O", 0.7249, 0.7665, 0.6702], ["O", 0.5027, 0.8871, 0.7574], ["Zr", 0.8091, 0.5718, 0.6531], ["O", 0.7937, 0.3062, 0.8872], ["O", 0.3163, 0.729, 0.9219], ["O", 0.6815, 0.6426, 0.9928], ["Zr", 0.1527, 0.2751, 0.5775], ["Zr", 0.4155, 0.9571, 0.7124], ["O", 0.8043, 0.5514, 0.5367], ["O", 0.6976, 0.1925, 0.6222], ["O", 0.1606, 0.6365, 0.6756]]}, "structure_after_r2scan": {"lattice_angstrom": [[11.592, 0.0, 0.0], [0.0, 11.592, 0.0], [0.0, 0.0, 31.456]], "sites_fractional": [["Ge", 0.9874, 0.9803, 0.4666], ["Ge", 0.2626, 0.2832, 0.4666], ["Ge", 0.0334, 0.5107, 0.456], ["Ge", 0.213, 0.7278, 0.4627], ["Ge", 0.5527, 0.0194, 0.468], ["Ge", 0.7391, 0.2556, 0.4669], ["Ge", 0.4821, 0.5033, 0.464], ["Ge", 0.7148, 0.7268, 0.4602], ["Ge", 0.1455, 0.3828, 0.4113], ["Sn", 0.3724, 0.1157, 0.4268], ["Ge", 0.1091, 0.8687, 0.4173], ["Sn", 0.369, 0.6382, 0.414], ["Ge", 0.6128, 0.3751, 0.4201], ["Sn", 0.8926, 0.1451, 0.4215], ["Ge", 0.6315, 0.8818, 0.4147], ["Sn", 0.8736, 0.6223, 0.4169], ["Ge", 0.0142, 0.2612, 0.3679], ["Ge", 0.244, 0.9918, 0.3726], ["Ge", 0.9983, 0.7503, 0.3673], ["Ge", 0.2546, 0.504, 0.3646], ["Ge", 0.4967, 0.2467, 0.3721], ["Ge", 0.7601, 0.0063, 0.3707], ["Ge", 0.5087, 0.7616, 0.3679], ["Ge", 0.7402, 0.4917, 0.3704], ["Ge", 0.125, 0.125, 0.324], ["Ge", 0.375, 0.375, 0.324], ["Ge", 0.125, 0.625, 0.324], ["Ge", 0.375, 0.875, 0.324], ["Ge", 0.625, 0.125, 0.324], ["Ge", 0.875, 0.375, 0.324], ["Ge", 0.625, 0.625, 0.324], ["Ge", 0.875, 0.875, 0.324], ["Ge", 0.0041, 0.9959, 0.2794], ["Ge", 0.2459, 0.2541, 0.2794], ["Ge", 0.0041, 0.4959, 0.2794], ["Ge", 0.2459, 0.7541, 0.2794], ["Ge", 0.5041, 0.9959, 0.2794], ["Ge", 0.7459, 0.2541, 0.2794], ["Ge", 0.5041, 0.4959, 0.2794], ["Ge", 0.7459, 0.7541, 0.2794], ["Ge", 0.125, 0.375, 0.2318], ["Sn", 0.375, 0.125, 0.2318], ["Ge", 0.125, 0.875, 0.2318], ["Sn", 0.375, 0.625, 0.2318], ["Ge", 0.625, 0.375, 0.2318], ["Sn", 0.875, 0.125, 0.2318], ["Ge", 0.625, 0.875, 0.2318], ["Sn", 0.875, 0.625, 0.2318], ["Ge", 0.0041, 0.2541, 0.1843], ["Ge", 0.2459, 0.9959, 0.1843], ["Ge", 0.0041, 0.7541, 0.1843], ["Ge", 0.2459, 0.4959, 0.1843], ["Ge", 0.5041, 0.2541, 0.1843], ["Ge", 0.7459, 0.9959, 0.1843], ["Ge", 0.5041, 0.7541, 0.1843], ["Ge", 0.7459, 0.4959, 0.1843], ["Ge", 0.125, 0.125, 0.1397], ["Ge", 0.375, 0.375, 0.1397], ["Ge", 0.125, 0.625, 0.1397], ["Ge", 0.375, 0.875, 0.1397], ["Ge", 0.625, 0.125, 0.1397], ["Ge", 0.875, 0.375, 0.1397], ["Ge", 0.625, 0.625, 0.1397], ["Ge", 0.875, 0.875, 0.1397], ["Ge", 0.9919, 0.0066, 0.0949], ["Ge", 0.2486, 0.2519, 0.0963], ["Ge", 0.9956, 0.5029, 0.0905], ["Ge", 0.2438, 0.7567, 0.0924], ["Ge", 0.5065, 0.9944, 0.0953], ["Ge", 0.7422, 0.2533, 0.0959], ["Ge", 0.4944, 0.508, 0.0945], ["Ge", 0.7559, 0.7401, 0.0927], ["Ge", 0.1305, 0.3754, 0.0497], ["Sn", 0.3616, 0.1079, 0.0482], ["Ge", 0.0995, 0.8707, 0.0501], ["Sn", 0.3837, 0.6444, 0.0392], ["Ge", 0.6079, 0.3683, 0.0538], ["Sn", 0.8734, 0.1447, 0.0418], ["Ge", 0.6432, 0.8823, 0.0517], ["Sn", 0.8454, 0.5975, 0.03], ["Ge", 0.0311, 0.2517, 0.9973], ["Ge", 0.198, 0.0105, 0.0051], ["Ge", 0.9678, 0.7719, 0.997], ["Ge", 0.2667, 0.4786, 0.003], ["Ge", 0.4745, 0.2629, 0.0071], ["Ge", 0.7708, 0.982, 0.9999], ["Ge", 0.5639, 0.7474, 0.0011], ["Ge", 0.7254, 0.4103, 0.9914], ["Zr", 0.6136, 0.9216, 0.9029], ["O", 0.4539, 0.5476, 0.5208], ["O", 0.5704, 0.7873, 0.9456], ["O", 0.1053, 0.1229, 0.8102], ["O", 0.9658, 0.9991, 0.6429], ["Zr", 0.9521, 0.1956, 0.789], ["O", 0.4165, 0.3248, 0.7218], ["O", 0.1942, 0.3547, 0.6319], ["O", 0.5483, 0.9195, 0.6731], ["O", 0.6561, 0.1305, 0.477], ["O", 0.5987, 0.7114, 0.7532], ["Zr", 0.6759, 0.1976, 0.9206], ["Zr", 0.224, 0.7845, 0.6443], ["O", 0.2894, 0.8085, 0.7938], ["O", 0.8065, 0.6766, 0.801], ["O", 0.0718, 0.9806, 0.5134], ["O", 0.4459, 0.5401, 0.7337], ["O", 0.0059, 0.1434, 0.7285], ["Zr", 0.6663, 0.8572, 0.7265], ["O", 0.2855, 0.766, 0.5103], ["Zr", 0.1418, 0.5184, 0.618], ["O", 0.9136, 0.6987, 0.6432], ["O", 0.02, 0.5468, 0.8884], ["O", 0.7616, 0.0181, 0.6587], ["O", 0.4789, 0.0223, 0.9087], ["O", 0.304, 0.5072, 0.581], ["O", 0.2575, 0.9084, 0.8617], ["Zr", 0.8933, 0.8528, 0.7903], ["O", 0.1733, 0.9312, 0.6156], ["O", 0.9152, 0.853, 0.5783], ["Zr", 0.0416, 0.9742, 0.5755], ["O", 0.7182, 0.7569, 0.5158], ["O", 0.075, 0.8845, 0.7852], ["O", 0.3364, 0.7986, 0.6988], ["Zr", 0.8725, 0.4204, 0.547], ["O", 0.9646, 0.4281, 0.4943], ["O", 0.6928, 0.8799, 0.5957], ["O", 0.881, 0.0319, 0.7973], ["O", 0.7768, 0.2326, 0.8024], ["O", 0.2126, 0.5092, 0.9519], ["O", 0.9636, 0.3609, 0.7522], ["Zr", 0.4569, 0.3965, 0.9208], ["O", 0.8445, 0.0572, 0.564], ["O", 0.1794, 0.155, 0.6705], ["O", 0.6935, 0.0593, 0.871], ["Zr", 0.0136, 0.6661, 0.6956], ["Zr", 0.3447, 0.6778, 0.5587], ["O", 0.0186, 0.4853, 0.6697], ["Zr", 0.1373, 0.7133, 0.7999], ["O", 0.3147, 0.2473, 0.5701], ["O", 0.5662, 0.3025, 0.8756], ["O", 0.9323, 0.2587, 0.6515], ["O", 0.8121, 0.5436, 0.9165], ["Zr", 0.4072, 0.7066, 0.7542], ["O", 0.5256, 0.8281, 0.858], ["Zr", 0.6933, 0.388, 0.8319], ["O", 0.5383, 0.1309, 0.8052], ["O", 0.5849, 0.9583, 0.5179], ["Zr", 0.8392, 0.8626, 0.6354], ["O", 0.0173, 0.6359, 0.7606], ["O", 0.4331, 0.1169, 0.6788], ["Zr", 0.441, 0.2526, 0.8288], ["O", 0.4499, 0.3411, 0.6296], ["Zr", 0.2163, 0.9859, 0.8008], ["O", 0.0507, 0.7372, 0.9517], ["Zr", 0.6279, 0.7152, 0.8194], ["O", 0.3418, 0.3204, 0.8826], ["O", 0.6295, 0.2749, 0.6954], ["Zr", 0.6961, 0.0703, 0.8034], ["O", 0.2417, 0.01, 0.7369], ["O", 0.7302, 0.7506, 0.8822], ["O", 0.3846, 0.765, 0.6176], ["O", 0.7731, 0.3005, 0.5192], ["O", 0.523, 0.2366, 0.9535], ["Zr", 0.5747, 0.4127, 0.7309], ["O", 0.8665, 0.8773, 0.9774], ["Zr", 0.3064, 0.4384, 0.7549], ["Zr", 0.6175, 0.1072, 0.6778], ["O", 0.0876, 0.8334, 0.6898], ["O", 0.6159, 0.6047, 0.4722], ["O", 0.7178, 0.449, 0.768], ["Zr", 0.8667, 0.6377, 0.8637], ["O", 0.1574, 0.2684, 0.5065], ["O", 0.2496, 0.604, 0.7643], ["Zr", 0.0894, 0.025, 0.6923], ["O", 0.636, 0.4912, 0.676], ["O", 0.79, 0.4377, 0.6145], ["Zr", 0.4127, 0.3854, 0.5602], ["O", 0.4802, 0.5607, 0.9071], ["Zr", 0.8774, 0.5154, 0.7678], ["O", 0.3161, 0.1155, 0.8353], ["Zr", 0.3277, 0.2672, 0.6696], ["O", 0.11, 0.1241, 0.9857], ["Zr", 0.6298, 0.362, 0.629], ["O", 0.7579, 0.2671, 0.9719], ["O", 0.2648, 0.9578, 0.9593], ["O", 0.3808, 0.3785, 0.9837], ["O", 0.2847, 0.3319, 0.8042], ["Zr", 0.6262, 0.605, 0.5418], ["O", 0.6592, 0.5568, 0.852], ["O", 0.5148, 0.7354, 0.559], ["Zr", 0.0424, 0.3205, 0.6922], ["O", 0.0392, 0.1497, 0.5844], ["Zr", 0.6451, 0.6128, 0.9224], ["O", 0.5835, 0.4252, 0.5695], ["O", 0.4557, 0.6597, 0.8148], ["O", 0.0165, 0.2976, 0.8484], ["O", 0.0418, 0.4266, 0.5764], ["Zr", 0.7508, 0.9282, 0.5345], ["O", 0.8647, 0.4713, 0.8334], ["O", 0.9995, 0.3217, 0.9484], ["O", 0.6517, 0.6363, 0.6076], ["O", 0.8499, 0.8413, 0.7295], ["O", 0.2101, 0.6495, 0.8523], ["O", 0.6631, 0.0405, 0.7359], ["O", 0.189, 0.1512, 0.9045], ["Zr", 0.359, 0.7542, 0.8604], ["O", 0.8526, 0.9195, 0.4821], ["O", 0.9868, 0.7496, 0.8392], ["O", 0.3796, 0.3654, 0.4912], ["O", 0.8475, 0.5828, 0.7106], ["Zr", 0.1843, 0.2414, 0.8531], ["O", 0.2075, 0.3629, 0.7124], ["O", 0.1828, 0.6835, 0.5919], ["O", 0.6957, 0.0295, 0.9529], ["O", 0.1302, 0.6084, 0.4825], ["Zr", 0.5658, 0.7868, 0.6208], ["Zr", 0.9339, 0.3939, 0.8962], ["O", 0.532, 0.3748, 0.7967], ["O", 0.7084, 0.8822, 0.7978], ["Zr", 0.1571, 0.6413, 0.9172], ["Zr", 0.3053, 0.027, 0.9044], ["O", 0.6239, 0.4459, 0.9495], ["Zr", 0.8528, 0.1357, 0.6201], ["O", 0.7029, 0.7633, 0.6688], ["O", 0.4814, 0.8905, 0.7556], ["Zr", 0.7739, 0.5822, 0.6512], ["O", 0.7811, 0.3069, 0.8857], ["O", 0.3052, 0.731, 0.9185], ["O", 0.6743, 0.6415, 0.9906], ["Zr", 0.1453, 0.2744, 0.5698], ["Zr", 0.3975, 0.9577, 0.7097], ["O", 0.7927, 0.5586, 0.5379], ["O", 0.6824, 0.1963, 0.6217], ["O", 0.1716, 0.629, 0.6703]]}, "definitions": "The barrier for holes is the channel's valence edge less the insulator's, and that for electrons is the insulator's conduction edge less the channel's. By our own rule, the glass's valence edge passes over one filled level for every 20 anions, which in oxides usually puts it 0.2 to 0.7 eV under the highest, and with nitrogen can put it further. Its conduction edge passes over up to as many empty levels that are spread over fewer than ten atoms.", "notes_on_the_results": {"caveats": ["The channel has next to no gap in this calculation, and any that the real one has would lower the barrier for electrons."]}, "run_times": ["r²SCAN and HSE06 on the channel's crystal in our DFT code (8 atoms): 55 s on 16 vCPUs (Intel Xeon).", "melt, quench and vibrations of the glass with PET-MAD, 6 runs (99 atoms): 888 to 1,535 s each on 4 vCPUs (AMD EPYC, Intel Xeon).", "r²SCAN relaxation of the glass in our DFT code, 6 runs (99 atoms): 70 to 394 s each on 16 vCPUs (AMD EPYC, Intel Xeon).", "levels of the glass in our DFT code, once with HSE06 and twice with dielectric-dependent PBE0, 6 runs (99 atoms): 195 to 486 s each on 16 vCPUs (AMD EPYC, Intel Xeon).", "melt and quench of the insulator on the channel with PET-MAD, 10 runs (233 atoms): 625 to 1,670 s each on 16 vCPUs (AMD EPYC, Intel Xeon).", "r²SCAN relaxation of the stack in our DFT code, 10 runs (233 atoms): 203 to 635 s each on 16 vCPUs (AMD EPYC, Intel Xeon)."]}